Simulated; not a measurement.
{"formula": "TiN", "space_group": "Fm-3m", "property": "sound speeds, the Debye temperature, and rough estimates of the thermal conductivity", "method": {"name": "Christoffel's equation for sound, starting from the crystal as relaxed in BEEF-vdW", "program": "VASP 6.6.1", "run_in": "BEEF-vdW", "by_quantity": ["Debye temperature, longitudinal speed of sound, transverse speed of sound: BEEF-vdW, from the elastic constants"], "in_general": "The elastic constants, from strained cells in the ground state's own method, give the speeds and the Debye temperature. Cahill's model gives the conductivity of a glass, and Slack's formula a rough one for the crystal, with no scattering calculated and the anharmonicity guessed from Poisson's ratio. In our test on 51 measured crystals, with r²SCAN's elastic constants, Slack's was typically off by a factor of 2.6, either way. The ground state's own program gives the stresses. Our own scripts fit the elastic constants to them, and apply the published formulas."}, "values": {"longitudinal_sound_speed_of_a_polycrystal_in_km/s": 9.86, "shear_sound_speed_of_a_polycrystal_in_km/s": 5.87, "Debye_mean_of_the_sound_speeds_in_km/s": 6.48, "highest_sound_speed_in_any_direction_in_km/s": 10.38, "lowest_sound_speed_in_any_direction_in_km/s": 5.48, "acoustic_impedance_of_a_polycrystal_in_MRayl": 52.7, "Debye_temperature_from_the_elastic_constants_in_K": 908, "least_lattice_thermal_conductivity_at_300_K_by_Cahill's_model_in_W/(m_K)": 1.69, "lattice_thermal_conductivity_at_300_K_by_Slack's_formula_in_W/(m_K)": null}, "structure": {"cell": {"a": 4.251}, "sites": [["Ti", "4a", 0, 0, 0], ["N", "4b", 0.5, 0.5, 0.5]], "relaxed_in": "BEEF-vdW", "starting_structure": "a measured one from the Crystallography Open Database"}, "notes_on_the_results": {"notes": ["Sound, from the elastic constants by VASP's BEEF-vdW: in a polycrystal 9.86 km/s lengthwise and 5.87 in shear, from a bulk modulus of 274 GPa, a shear modulus of 184 GPa and a density of 5.35 g/cm³. Its acoustic impedance is 52.7 MRayl.", "The three waves' speeds in km/s are 10.38, 5.48 and 5.48 along a. Over all directions they range from 5.48 to 10.38.", "Debye temperature: 908 K, from a mean speed of 6.48 km/s, which is over the single crystal's directions and weights the slowest waves most.", "Cahill's model gives 1.69 W/(m K) at 300 K for the conductivity that its lattice would have as a glass, which is roughly the least that it could have.", "In BEEF-vdW it is a metal, whose electrons carry and scatter heat, so Slack's estimate is left out."]}, "run_times": {"this_calculation": ["The learned potential PET-OMat, finite-difference Hessian to precondition DFT's relaxation, 2 runs (2 atoms): 1 s each on 4 vCPUs (AMD EPYC).", "VASP, BEEF-vdW relaxation in a fixed cell for the elastic constants, 2 runs (2 atoms, 27×27×27 k-mesh, 1 step): 90 s to 2.1 min each on 16 vCPUs (AMD EPYC).", "Together these used 57 vCPU-minutes."]}}